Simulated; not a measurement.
{"material": "amorphous SiO₂/largely crystalline HfO₂ with an oxide layer of Hg, at 3.6×10¹⁴ cations/cm²", "family": "thinner and thicker dipole layers between amorphous silica and largely crystalline hafnia", "design": {"dopant": "Hg", "codopant": null, "share": 50, "cations": 4}, "added_cations_1e14_per_cm2": {"Hg": 3.63}, "method": "Learned potentials made this structure. NEP89 quenched the two films, and PET-MAD relaxed them, and then, with every mass set to 25 u, melted the middle of the stack at 5000 K, held it at 3200 K for 4.5 ps, cooled it to 1400 K in 9 ps and then to 100 K, and relaxed it. r²SCAN at 500 eV (PAW, Γ point, dipole correction) then relaxed it for up to 12 steps, towards 0.12 eV/Å. Atoms tagged 0 stayed where the potentials put them, and those tagged 2 moved as one body. The undoped stacks' and crystalline oxides' values were calculated beforehand in the DFT code, with the same PAW files. A threshold shift is the vacuum step of a blank, which is the same stack with a layer of HfO₂, less this stack's. The blank's layer has as many cations as this one. What HSE06 adds to the blank is taken from a blank with eight. No cell was tested for whether bonds still join the silica to the hafnia.", "check_against_measurements": "At this dose the method failed its check. With La, Al and Y, mean shifts from the blank were 0.165 V off, where predicting no shift gives 0.166, though the three came out in the measured order. From the stack with no layer, which wasn't the check's zero, they were 0.05 V off. The measured values were interpolated or scaled from other doses, and the other elements and quantities are unchecked at this one. No measured shift was compared for Hg.", "limits": "There is no silicon channel, gate metal or fixed charge, and the layer was put at the interface by hand. The potentials have no explicit long-range electrostatics. PET-MAD's energies favour large dipoles more than r²SCAN's do, so it probably exaggerates differences between layers. The slab's free faces can set its gap. The melt's height is fixed by an assumed volume for each oxide, which the added thickness mostly repeats.", "note": "This is one small glass. Its step scatters from glass to glass by 0.6 to 1.2 V, depending on the layer, so only the mean of many is a prediction. A state's shares are as the DFT code divides it among the atoms, and another division would give other shares.", "zero_of_the_shifts": "The blank only adds HfO₂ to HfO₂, which should shift nothing, yet its vacuum step lies 0.21 ± 0.05 V from that of the stack with no layer, for an unknown cause. So the zero of these shifts is unsure by about that much, and those from the blank were mostly more negative than the measured ones.", "threshold_shift_of_all_cells_V": {"mean": -0.625, "standard_error": 0.087, "cells": 96, "mean_from_the_stack_with_no_layer": -0.365}, "r2SCAN": {"vacuum_step_hafnia_less_silica_eV": -1.103, "slab_gap_eV": 2.716, "highest_filled_state_shares": {"Si": 0.0, "O": 0.89, "Hf": 0.04, "Hg": 0.06}, "lowest_empty_state_shares": {"Si": 0.02, "O": 0.5, "Hf": 0.06, "Hg": 0.42}, "threshold_shift_V": -0.049, "largest_force_left_eV_per_angstrom": 0.857, "dopants": {"Hg": {"effective_coordination_number": 2.71, "oxygen_bond_angstrom": 2.123, "share_of_its_oxygens_on_Si": 0.5, "share_of_its_oxygens_on_Hf": 0.7}}, "Si_O_Si_bridges": 43, "oxygens_on_one_Si": 10, "O_O_bonds": 0}, "structure_from_the_learned_potentials": {"cell_angstrom": [10.5, 10.5, 28.0], "elements": "Si O O O O Si O Si O O O O O O O O Si O O O O Si Si O Si Si Si Si O O O O O O O O O Si O O O Si Si O O O Si O Si Si Si Si O O Si O O O O O O O Si Si O O Si Si O Si O O Hf O O O Hf O O Hf O Hf Hf Hf O O O Hf Hf Hf O O O O O O O O O O O Hf O Hf Hf O O O Hf Hf O Hf O Hf O O O O O Hf Hf O O O O O Hf O O O O Hf Hf O Hf O O O O O O O Hf Hf Hg O O Hg O Hg O Hg", "tags": "11111001100110100000000001110111011111111100100110011011011010110000000121211111112121121212121212212222112111111121222221222111221221112222122211111111", "positions_angstrom": [[2.202, 8.252, 13.189], [5.187, 6.606, 13.312], [8.483, 1.236, 11.104], [2.087, 6.978, 12.193], [2.512, 9.603, 12.378], [8.188, 0.898, 6.92], [1.486, 5.811, 5.271], [2.566, 0.246, 11.269], [1.934, 4.345, 12.167], [5.612, 6.841, 7.267], [10.018, 4.666, 8.53], [5.705, 3.048, 10.034], [2.263, 1.71, 11.922], [2.063, 1.444, 7.891], [8.7, 9.21, 10.584], [3.98, 1.221, 5.942], [5.26, 0.381, 6.513], [0.76, 6.857, 7.586], [5.217, 0.581, 8.113], [10.128, 4.132, 6.024], [8.543, 2.496, 7.246], [6.962, 6.324, 8.066], [1.515, 7.2, 6.18], [6.756, 0.891, 6.108], [4.861, 9.972, 9.222], [2.413, 5.629, 11.323], [9.384, 2.388, 10.431], [8.614, 10.29, 11.82], [9.312, 0.175, 5.945], [3.978, 0.138, 10.436], [0.792, 2.856, 13.981], [4.037, 5.457, 11.264], [3.102, 7.544, 6.394], [9.104, 9.327, 15.272], [4.861, 4.031, 13.491], [0.773, 8.441, 13.978], [6.243, 9.429, 9.853], [1.233, 2.914, 12.439], [1.454, 10.426, 10.145], [10.299, 1.728, 9.243], [6.546, 5.482, 9.358], [5.159, 5.246, 12.444], [1.259, 4.335, 5.984], [4.125, 8.691, 8.528], [1.661, 5.695, 9.869], [7.865, 5.227, 7.2], [2.407, 1.551, 6.26], [9.897, 10.285, 12.828], [6.572, 0.439, 13.932], [0.943, 5.465, 8.407], [9.067, 4.085, 7.279], [7.735, 9.166, 9.258], [7.852, 5.66, 14.73], [0.387, 9.993, 7.81], [10.308, 9.777, 14.336], [7.276, 10.131, 12.686], [1.448, 0.438, 5.564], [10.4, 2.946, 11.535], [6.612, 4.841, 11.798], [7.754, 7.709, 8.499], [8.307, 3.565, 10.095], [8.077, 10.421, 8.265], [6.806, 4.189, 10.287], [4.375, 6.898, 14.703], [0.643, 8.482, 5.627], [5.111, 9.277, 6.188], [0.287, 9.986, 6.187], [4.492, 8.036, 7.072], [2.027, 2.975, 5.527], [0.948, 0.635, 8.811], [1.867, 4.512, 7.487], [5.844, 3.919, 16.605], [8.441, 9.566, 21.191], [5.833, 6.036, 18.418], [4.56, 9.56, 22.677], [0.538, 9.377, 18.37], [9.957, 0.576, 18.616], [5.976, 9.049, 18.013], [8.164, 7.676, 17.081], [2.013, 5.932, 17.401], [8.556, 0.848, 17.149], [4.702, 0.897, 18.68], [0.606, 0.805, 22.288], [7.418, 9.672, 16.72], [7.326, 0.818, 20.908], [8.633, 6.022, 19.04], [5.151, 1.027, 13.436], [5.858, 0.812, 22.301], [7.069, 6.014, 16.83], [3.198, 6.051, 21.197], [5.974, 0.984, 17.141], [1.752, 9.553, 22.715], [3.35, 4.398, 17.196], [4.561, 6.054, 22.678], [3.372, 6.004, 19.098], [1.753, 6.05, 22.715], [0.853, 1.567, 17.684], [7.006, 6.066, 22.729], [1.756, 2.551, 22.714], [0.665, 4.212, 16.906], [4.611, 4.31, 20.713], [0.609, 7.803, 22.292], [4.607, 0.808, 20.716], [0.608, 4.303, 22.291], [1.182, 2.369, 15.909], [6.38, 9.844, 15.091], [4.564, 2.562, 22.67], [6.085, 2.702, 19.008], [7.32, 2.489, 17.488], [9.81, 7.754, 18.494], [8.313, 4.316, 17.127], [4.561, 7.843, 18.56], [3.331, 5.675, 15.063], [9.828, 4.444, 18.537], [9.854, 0.817, 20.704], [3.535, 2.461, 19.032], [9.858, 7.811, 20.708], [4.611, 7.802, 20.719], [9.811, 9.566, 22.662], [5.857, 4.313, 22.303], [8.444, 6.066, 21.196], [3.61, 9.687, 19.052], [7.329, 7.814, 20.911], [7.006, 2.564, 22.723], [7.003, 9.564, 22.72], [8.62, 9.462, 19.056], [4.718, 4.284, 18.635], [7.573, 1.66, 14.483], [2.08, 0.803, 20.9], [9.812, 6.061, 22.67], [8.875, 2.588, 19.018], [8.442, 2.567, 21.192], [3.197, 9.554, 21.198], [0.452, 7.194, 16.652], [4.204, 3.848, 15.385], [0.834, 0.301, 15.157], [9.855, 4.314, 20.707], [2.084, 7.801, 20.907], [7.328, 4.32, 20.912], [2.08, 4.302, 20.902], [0.656, 6.038, 18.866], [9.814, 2.562, 22.664], [5.859, 7.81, 22.306], [3.196, 2.554, 21.193], [7.8, 3.662, 14.248], [5.5, 6.943, 15.877], [3.074, 7.72, 17.187], [5.41, 1.99, 11.705], [3.372, 8.145, 14.33], [9.668, 6.603, 15.148], [3.079, 2.278, 15.615], [1.888, 9.369, 16.497]]}, "structure_after_r2SCAN": {"cell_angstrom": [10.5, 10.5, 28.0], "elements": "Si O O O O Si O Si O O O O O O O O Si O O O O Si Si O Si Si Si Si O O O O O O O O O Si O O O Si Si O O O Si O Si Si Si Si O O Si O O O O O O O Si Si O O Si Si O Si O O Hf O O O Hf O O Hf O Hf Hf Hf O O O Hf Hf Hf O O O O O O O O O O O Hf O Hf Hf O O O Hf Hf O Hf O Hf O O O O O Hf Hf O O O O O Hf O O O O Hf Hf O Hf O O O O O O O Hf Hf Hg O O Hg O Hg O Hg", "tags": "11111001100110100000000001110111011111111100100110011011011010110000000121211111112121121212121212212222112111111121222221222111221221112222122211111111", "positions_angstrom": [[2.273, 8.104, 13.123], [5.215, 6.311, 13.385], [8.599, 1.224, 11.206], [2.176, 6.901, 12.067], [2.553, 9.522, 12.393], [8.188, 0.898, 6.92], [1.486, 5.811, 5.271], [2.562, 0.163, 11.269], [1.984, 4.271, 12.189], [5.612, 6.841, 7.267], [10.018, 4.666, 8.53], [5.721, 2.96, 9.974], [2.275, 1.652, 11.86], [2.063, 1.444, 7.891], [8.748, 9.196, 10.515], [3.98, 1.221, 5.942], [5.26, 0.381, 6.513], [0.76, 6.857, 7.586], [5.217, 0.581, 8.113], [10.128, 4.132, 6.024], [8.543, 2.496, 7.246], [6.962, 6.324, 8.066], [1.515, 7.2, 6.18], [6.756, 0.891, 6.108], [4.861, 9.972, 9.222], [2.47, 5.521, 11.278], [9.399, 2.365, 10.395], [8.635, 10.212, 11.786], [9.312, 0.175, 5.945], [3.97, 0.091, 10.437], [0.684, 2.603, 13.833], [4.085, 5.343, 11.184], [3.102, 7.544, 6.394], [9.0, 8.699, 15.03], [4.819, 3.724, 13.22], [0.826, 8.211, 13.868], [6.248, 9.43, 9.841], [1.238, 2.844, 12.35], [1.442, 10.386, 10.136], [10.271, 1.69, 9.2], [6.545, 5.44, 9.332], [5.179, 5.064, 12.376], [1.259, 4.335, 5.984], [4.125, 8.691, 8.528], [1.678, 5.61, 9.856], [7.865, 5.227, 7.2], [2.407, 1.551, 6.26], [9.856, 10.081, 12.836], [6.456, 0.081, 13.857], [0.943, 5.465, 8.407], [9.067, 4.085, 7.279], [7.734, 9.165, 9.238], [7.735, 5.17, 14.577], [0.387, 9.993, 7.81], [10.215, 9.377, 14.27], [7.237, 10.044, 12.525], [1.448, 0.438, 5.564], [10.467, 3.023, 11.382], [6.649, 4.734, 11.743], [7.754, 7.709, 8.499], [8.294, 3.483, 10.013], [8.077, 10.421, 8.265], [6.804, 4.119, 10.226], [4.348, 6.558, 14.749], [0.643, 8.482, 5.627], [5.111, 9.277, 6.188], [0.287, 9.986, 6.187], [4.492, 8.036, 7.072], [2.027, 2.975, 5.527], [0.948, 0.635, 8.811], [1.867, 4.512, 7.487], [5.7, 3.344, 16.285], [8.302, 8.781, 20.788], [5.721, 5.241, 18.199], [4.422, 8.774, 22.274], [0.415, 8.809, 18.026], [9.789, -0.031, 18.243], [5.852, 8.566, 17.907], [8.056, 7.011, 16.814], [1.905, 5.281, 17.038], [8.352, 0.051, 16.841], [4.614, 0.064, 18.287], [0.468, 0.02, 21.885], [7.218, 8.913, 16.424], [7.187, 0.032, 20.505], [8.487, 5.214, 18.517], [5.125, 0.867, 13.368], [5.719, 0.027, 21.898], [7.122, 5.223, 16.803], [3.06, 5.265, 20.794], [5.748, 0.287, 16.666], [1.613, 8.767, 22.312], [3.078, 3.563, 16.814], [4.422, 5.269, 22.276], [3.25, 5.256, 18.679], [1.614, 5.265, 22.313], [0.427, 1.509, 17.58], [6.867, 5.281, 22.326], [1.617, 1.766, 22.312], [0.513, 3.796, 16.384], [4.472, 3.525, 20.311], [0.47, 7.018, 21.889], [4.468, 0.022, 20.313], [0.469, 3.518, 21.888], [1.127, 1.936, 15.69], [6.269, 9.261, 14.74], [4.425, 1.777, 22.268], [5.896, 1.931, 18.564], [7.145, 1.724, 17.036], [9.738, 7.062, 18.143], [8.276, 3.47, 16.714], [4.536, 7.081, 18.131], [3.411, 5.226, 14.98], [9.827, 3.543, 18.094], [9.715, 0.032, 20.301], [3.365, 1.659, 18.64], [9.719, 7.026, 20.306], [4.472, 7.017, 20.316], [9.672, 8.781, 22.259], [5.718, 3.527, 21.9], [8.305, 5.281, 20.794], [3.429, 8.91, 18.643], [7.19, 7.029, 20.508], [6.868, 1.778, 22.32], [6.864, 8.779, 22.318], [8.543, 8.742, 18.7], [4.51, 3.46, 18.245], [7.411, 1.235, 14.65], [1.941, 0.017, 20.497], [9.673, 5.276, 22.267], [8.569, 1.815, 18.678], [8.303, 1.782, 20.79], [3.058, 8.768, 20.795], [0.401, 6.678, 16.344], [4.123, 3.244, 15.033], [0.57, -0.077, 15.236], [9.716, 3.529, 20.305], [1.945, 7.016, 20.504], [7.19, 3.534, 20.51], [1.941, 3.517, 20.499], [0.507, 5.289, 18.492], [9.675, 1.777, 22.261], [5.721, 7.025, 21.903], [3.058, 1.769, 20.79], [7.746, 3.18, 14.114], [5.434, 6.674, 15.985], [2.987, 7.041, 16.854], [5.499, 1.818, 11.614], [3.378, 7.834, 14.295], [9.553, 6.099, 14.897], [2.962, 1.662, 15.123], [1.896, 8.832, 16.383]]}, "run_times": ["melt and quench of 2 cells with the learned potential PET-MAD, 64 runs (152 atoms): 1,968 to 5,319 s each on 4 vCPUs (AMD EPYC, Intel Xeon).", "r²SCAN relaxation, 122 runs (152 atoms): 125 to 1,780 s each on 16 vCPUs (AMD EPYC, Intel Xeon).", "HSE06 single point, 4 runs (152 atoms): 335 to 426 s each on 16 vCPUs (AMD EPYC)."]}